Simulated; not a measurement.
{"step": "Ti(NH2)F3* → Ti(HF)(NH)F2*", "face": "TiN(100)", "about": "Part of a network of reactions for the thermal atomic layer deposition of TiN on itself. The slab was cut from the crystal at rev-vdW-DF2's lattice (a = 4.230 Å), and is 6.4 Å thick, with its lowest 50% of atoms held and N and Ti outermost. In rev-vdW-DF2 it had the lowest surface energy of 6 endings with the film's own formula, of 6 low-index faces that aren't polar, each in its smallest cell. In rev-vdW-DF2's tests of this slab with Cl, CO and an adatom, a finer k-mesh than the energies' moved an energy of adsorption by up to 0.03 eV (1.4%), a wider cell (where the site was the same) by 0.010 eV (0.5%), and more held layers by 0.12 eV (6.2%), where the percentages are of those energies' mean size. Its low work function can bring the program's warning of density in the vacuum, but 7.5 Å more vacuum moved the energies of NH₃, NH₂ and Br by under 0.001 eV (0.1% of their binding). Vibrations are taken on a rigid slab, so by the reduced mass the stretch of a bond to one of its N, other than H's, can be a quarter or more too low.", "method": "Plane-wave PAW DFT in our DFT code. rev-vdW-DF2 made the structures and vibrations, from starts that learned potentials proposed, and r²SCAN+rVV10, optB88-vdW and RPBE are single points on those structures. optB88-vdW is close kin to rev-vdW-DF2, so their agreement shows little, and RPBE has no dispersion, so it binds large fragments too weakly. A star marks what is adsorbed. Each fragment is alone in its cell on a clean face, where a film that grows is crowded and rough. Energies are electronic, with no zero-point energy unless they say so. The slab is Ti48N48, with its lowest 48 atoms held, in a cell of 1.07 nm² by 25 Å, with a dipole correction. Its k-mesh is 2×2 shifted for structures and 3×3 for energies, which are extrapolated from a Gaussian smearing of 0.2 eV. Each energy had a search for lower electronic states. rev-vdW-DF2's also tested for a magnet, and the other methods have spin only where it found one. Wavenumbers are with the slab held still, so by the reduced mass the stretch of a bond to one of its atoms is too low, by up to about half where that atom is much the lighter. Reactants and products are each at their lowest found, and apart, from runs that aren't among those timed here. Atoms count as bonded within 1.22 times the sum of their covalent radii plus 0.1 Å, and hollows of different stacking aren't told apart.", "search": "The learned potential PET-MAD began 18 scans and 40 guesses with the bonds half made, and refined the lowest, which it also tried at 24 other places. Another learned potential climbed from 32 copies of the lowest tops. DFT tried 2 of the lowest paths, and a lower one may exist. Moves between sites and conformers are taken to be faster than the step. One calculator jumped between all these structures, which is the likely cause of any warning on its trajectory's energy.", "known_errors": ["Against 15 barriers of small molecules on Ru, Rh, Ir and NiAl, derived from measurements (three are those of functionals that match molecular beams, one of them RPBE), the mean absolute error was 0.41 eV (46% of the mean size) in rev-vdW-DF2, 0.50 (55%) in r²SCAN+rVV10, 0.35 (39%) in optB88-vdW and 0.16 (18%) in RPBE. On average rev-vdW-DF2 put the 7 from the gas 0.56 eV (77%) too low, the 5 splittings on the surface 0.29 eV (31%) too low and the 3 recombinations 0.28 eV (22%) too high. In rev-vdW-DF2, 29 differences between them of over 0.2 eV (0.87 on average) were 58% off, and 86% had the right sign. So rev-vdW-DF2 missed our pass mark (0.2 eV and 25%, with differences under 50% off and 85% right in sign). RPBE met it. Trends between faces are barely tested. No measured case had a halogen, a precursor or a large ligand, or was on Mo or a silicide.", "In all 26 whole reactions that were checked against tabulated enthalpies (of metal halides, carbonyls and RuO₄), all four methods put the way from the gaseous precursor to the film too far uphill, by a mean 1.6 to 1.9 eV a molecule (47% to 57% of the mean size). Their spread doesn't show this error, and how it's shared among the steps is unknown.", "A random 162 steps were searched again on PET-MAD alone, about three times as hard and from another seed. In rev-vdW-DF2 its top was over 0.1 eV lower (about 14% of a typical barrier) in 24, and that much higher in 11. Only 10 of the lower ones were converged saddles that lead to the products, and those were at most 0.5 eV lower.", "As a test of the program alone, VASP made r²SCAN+rVV10 single points on the same structures for 1099 steps of smaller fragments without spin. Its barriers differed from our DFT code's by a mean 0.004 eV (0.6% of their mean size), and by at most 0.03."], "outcome": "The top is a saddle that was converged on DFT's forces, with a negative curvature along its mode. DFT relaxations from its two sides gave the structures before and after it. Those could stop at 0.05 eV/Å, so either may be a shelf and no true minimum.", "top_above_the_reactants_eV": {"rev-vdW-DF2": 2.78, "r²SCAN+rVV10": 3.01, "optB88-vdW": 2.85, "RPBE": 2.52, "range": "0.49 eV, 18% of their mean size (0.23 eV without RPBE)"}, "reaction_energy_eV": {"rev-vdW-DF2": 2.47, "r²SCAN+rVV10": 2.66, "optB88-vdW": 2.53, "RPBE": 2.39, "range": "0.27 eV, 11% of their mean size (0.19 eV without RPBE)", "signs": "agree"}, "rates": {"about": "By transition-state theory, at kT/h over the highest in free energy of the top and the two sides, with no tunnelling, diffusion or count of equivalent paths. Where two fragments meet, a constant is per site, and is to be multiplied by both coverages. The adsorbate's atoms vibrate harmonically on a rigid slab, with imaginary modes and those under 50 cm⁻¹ raised to that, which understates the entropy of what is loosely bound.", "°C": [200, 300, 400], "forward": {"rev-vdW-DF2_zero_point_change_to_the_top_eV": -0.12, "rev-vdW-DF2_prefactor_over_the_top_at_300_°C_per_s": "1.9e+14", "log10_rate_constant_per_s": {"rev-vdW-DF2": [-14.2, -9.1, -5.6], "r²SCAN+rVV10": [-16.6, -11.1, -7.2], "optB88-vdW": [-15.0, -9.7, -6.1], "RPBE": [-11.4, -6.8, -3.6], "range": [5.2, 4.3, 3.6], "range_without_RPBE": [2.4, 2.0, 1.6]}}, "backward": {"rev-vdW-DF2_zero_point_change_to_the_top_eV": -0.02, "rev-vdW-DF2_prefactor_over_the_top_at_300_°C_per_s": "2.6e+13", "log10_rate_constant_per_s": {"rev-vdW-DF2": [10.1, 10.8, 11.3], "r²SCAN+rVV10": [9.8, 10.5, 11.0], "optB88-vdW": [10.1, 10.7, 11.2], "RPBE": [12.1, 12.4, 12.6], "range": [2.3, 1.9, 1.6], "range_without_RPBE": [0.3, 0.3, 0.3]}}}, "in_rev-vdW-DF2": {"apart": {"Ti(NH2)F3*": "Ti to 1 N and 4 Ti; F to 1 Ti (×3); N to 1 Ti", "Ti(HF)(NH)F2*": "Ti to 1 N and 4 Ti; F to 1 Ti (×3); N to 1 Ti"}, "along_the_path": {"before": {"eV_against_the_top_on_the_structures_mesh": -2.78, "parting_N5–H7_Å": 1.02, "forming_F3–H7_Å": 4.5, "bonded": "Ti to 1 N and 4 Ti; F to 1 Ti (×3); N to 1 Ti"}, "top": {"eV_against_the_top_on_the_structures_mesh": 0.0, "parting_N5–H7_Å": 2.7, "forming_F3–H7_Å": 0.94, "bonded": "Ti to 1 N and 4 Ti; F to 1 Ti (×2); N to 1 Ti"}, "after": {"eV_against_the_top_on_the_structures_mesh": -0.31, "parting_N5–H7_Å": 3.84, "forming_F3–H7_Å": 1.02, "bonded": "Ti to 1 N and 4 Ti; F to 1 Ti (×3); N to 1 Ti"}}, "at_the_top": {"bonds_to_the_slab_Å": {"Ti1–N(s)": [1.96], "Ti1–Ti(s)": [2.77, 3.0, 3.02, 3.29], "F2–Ti(s)": [2.26], "F4–Ti(s)": [2.18], "N5–Ti(s)": [2.07]}, "own_bonds_Å": {"Ti1–F2": 1.91, "Ti1–F3": 2.31, "Ti1–F4": 1.96, "Ti1–N5": 1.81, "N5–H6": 1.03, "F3–H7": 0.94}, "bader_charge_e": -0.52, "bader_charges_e": {"Ti1": 1.91, "F2": -0.74, "F3": -0.71, "F4": -0.76, "N5": -1.27, "H6": 0.34, "H7": 0.72}, "work_function_eV": {"clean": 3.17, "with_it": 3.12}, "d_band_centre_of_the_bonded_atoms_when_clean_eV": 0.79, "largest_move_of_a_slab_atom_Å": 0.18, "wavenumbers_cm-1": "223i 66 86 121 129 142 168 180 206 241 268 322 337 418 457 522 564 576 733 3378 3736", "structure_Å": "Ti1 0.00 0.00 2.00; F2 1.71 0.85 2.17; F3 -0.31 0.03 4.30; F4 -1.96 0.05 2.12; N5 0.33 -1.78 2.07; H6 0.98 -2.32 2.65; H7 -0.85 -0.75 4.27; Ti(s) 0.34 -1.89 0.01; Ti(s) -0.51 2.43 -0.16; Ti(s) 2.07 0.70 -0.05; Ti(s) -2.22 -0.16 -0.04; N(s) -0.07 0.27 0.06"}}, "run_times": ["a search for a fragment's poses with the learned potential PET-MAD (103 atoms): 582 s on 16 vCPUs (AMD EPYC).", "a search for a step's saddles with the learned potential PET-MAD (103 atoms): 996 s on 16 vCPUs (Intel Xeon).", "rev-vdW-DF2 search for a saddle and its ends in our DFT code, with the learned potential PET-MAD choosing the steps (103 atoms): 2,275 s on 16 vCPUs (AMD EPYC).", "rev-vdW-DF2 relaxation of a slab in our DFT code (96 atoms): 72 s on 16 vCPUs (Intel Xeon).", "rev-vdW-DF2 single point on a slab in our DFT code, with a search for lower electronic states, 3 runs (96 to 103 atoms): 53 to 889 s each on 16 vCPUs (AMD EPYC, Intel Xeon).", "r²SCAN+rVV10 single point on a slab in our DFT code, with a search for lower electronic states, 2 runs (96 to 103 atoms): 141 to 166 s each on 16 vCPUs (AMD EPYC).", "optB88-vdW single point on a slab in our DFT code, with a search for lower electronic states, 2 runs (96 to 103 atoms): 53 to 156 s each on 16 vCPUs (AMD EPYC, Intel Xeon).", "RPBE single point on a slab in our DFT code, with a search for lower electronic states, 2 runs (96 to 103 atoms): 100 to 125 s each on 16 vCPUs (Intel Xeon).", "searches for saddles and their ends with a learned potential, and not DFT (103 atoms): 10 s on one shared H100.", "rev-vdW-DF2 force constants of an adsorbate by finite differences in our DFT code, 2 runs (103 atoms): 653 to 938 s each on 16 vCPUs (Intel Xeon)."]}